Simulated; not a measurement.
{"formula": "CaLa2Mg3", "space_group": "P4/mmm", "property": "optical response and colour of a metal", "method": {"name": "r²SCAN", "program": "dft", "known_error": "In our tests on 21 metals, its reflectance near 633 nm missed the measured one by 4 percentage points in the median, but by 19 to 28 in copper, TiN and AuAl₂, and in an earlier test by 38 in VN."}, "notes": ["The spectrum is that of independent particles, without local fields or spin–orbit coupling. The free electrons' damping isn't calculated, but taken as 0.1 eV. The transitions between bands are smeared by 0.1 eV, and their lifetimes, which would smooth peaks and dips, are left out.", "A reflectance is a flat surface's at normal incidence, and the colour is that of its mirror reflection in daylight. They and ε are means over polarisations. The film is free-standing and has that mean ε, and the sunlight is AM1.5G. The sphere is far smaller than the wavelength, and a value for a range is a mean over photon energy. The dip is the lowest clear local minimum from 390 to 750 nm, and its place is only rough.", "r²SCAN misplaces the f levels of La, so the transitions from or to them are unreliable.", "The lowest plasmon is taken as the first energy at which ε₁ rises through zero with an ε₂ under 2, or under 5 if that zero is sharp. The strongest peak of energy loss can lie far higher. Over 8 eV ε₁ often grazes zero, so the plasmon can be many eV wide, and another zero could have counted. Its energy hasn't been tested against measurement."], "values": {"unscreened_plasma_energy_of_free_electrons_eV": 2.72, "polarisation_of_plasmon_and_onset": "none, as they are those of the mean ε", "lowest_plasmon_eV": 10.22, "interband_onset_eV": null, "reflectance_percent": {"450 nm": 56, "550 nm": 59, "633 nm": 61, "650 nm": 60}, "permittivity_at_633_nm": {"ε1": -7.2, "ε2": 17}, "dip_in_reflectance": {"wavelength_nm": 440, "reflectance_percent": 54}, "interband_ε2": {"0.5 eV": 79, "0.75 eV": 46, "1 eV": 33, "1.25 eV": 26, "1.5 eV": 23, "2 eV": 17, "3 eV": 8.9, "5 eV": 3.8}, "plasmonic_quality_−ε1/ε2_at_633_nm": 0.41, "colour_CIELAB": {"L*": 82, "a*": -1, "b*": 3, "C*": 3}, "sunlight_absorbed_by_an_opaque_piece_percent": 38, "daylight_through_a_10_nm_film_percent": 30, "width_of_hyperbolic_range_eV": 0.0, "absorption_of_a_small_sphere_in_water_um2_per_um3": {"400 to 700 nm": 23, "700 to 1350 nm": 5.8}, "mean_interband_ε2_from_800_to_2500_nm": 38}, "structure": {"cell": {"a": 3.988, "c": 11.915}, "sites": [["Ca", "1a", 0, 0, 0], ["La", "2g", 0, 0, 0.3376], ["Mg", "1d", 0.5, 0.5, 0.5], ["Mg", "2h", 0.5, 0.5, 0.1674]], "relaxed_in": "r²SCAN", "starting_structure": "a calculated one from the Alexandria database"}, "ground_state": {"method": "r²SCAN", "program": "dft", "energy_above_hull_meV_per_atom": 14, "magnetic_order": "none"}, "notes_on_the_results": {"notes": ["With the transitions between bands, the lowest plasmon lies at 10.22 eV, where the mean ε₁ rises through zero and ε₂, with the free electrons' part, is 0.22.", "Up to 8 eV, the mean ε₂ of the transitions between bands has a local peak of 4.2 at 5.3 eV. It is already over 1 at 0.3 eV, the lowest energy that is looked at, so no onset is given. A clear window, in which it stays under 1 just above the plasmon, is looked for only where the plasmon lies under 5 eV.", "Between 0.5 and 5 eV, a small sphere of it in water absorbs with its most prominent peak at 4.23 eV, where its cross-section for each volume is 142 μm² per μm³ and ε is −3.1 + 2.8i for the polarisation that absorbs most. The sphere's plasmon needs ε₁ near −3.5 and a small ε₂.", "From 0.58 eV to 0.82 eV, ε₁ is negative for one polarisation and positive for another. But to count as hyperbolic it has to be larger in size than ε₂ in both, and no such range is 0.05 eV wide. Within that stretch it comes nearest at 0.72 eV, where ε is −26 + 48i across c and 10 + 54i along c."]}, "run_times": {"this_property": ["r²SCAN single point with independent-particle optics (6 atoms, 324 k-points, 162-point k-mesh for the optics, 113 bands, k·p interpolation between the k-points): 49 s on 4 vCPUs (AMD EPYC)."]}}